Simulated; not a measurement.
{"formula": "Ba6PtAu2O", "space_group": "P2_1/c", "property": "orbital make-up of the electronic states", "method": {"name": "r²SCAN, with Löwdin's projections of the states", "program": "our DFT code", "known_error": "In our tests on 61 crystals, our DFT code and VASP agreed within 0.05 eV on a centre and 1 point on a share nine times in ten, but another choice of orbitals often changes a share by 10 to 60% of itself, and typically moves a centre by 0.1 eV, or by 0.3 for an early metal's d and 0.7 for a metal's p."}, "notes": ["Our DFT code projects the states on free atoms' orbitals, made orthogonal by Löwdin's method, and our own script averages over energy, so counts and shares are approximate.", "A shell's centre is the mean energy of the middle 80% of its filled states, over all its element's atoms, and its marks are the means around their 10% and 90% points. Its count includes its share of the bonds, so a formally empty shell has one too.", "What a shell has below the lowest energy that is counted, as in the 2s bands of N, O and F, is left out, so its count can be short.", "Energies are from the Fermi level, and states are counted down to −12 eV, or −17 for Ba 5p. A shell may have gaps between its marks, so its centre is a mean and needn't be a level. Weight in a distant band can pull a mark far out, and the centre too.", "Densities of states are of both spins, and are converged to about 5%, except beside narrow peaks and in dips. Those at the Fermi level are averaged over about 0.1 eV, so beside a steep edge they take in its tail.", "The rest of the states lies in shells that aren't named, such as most elements' outer s, or in no orbital, as between the atoms. Most metals' empty p shells aren't projected on, so their neighbours' counts and shares take in part of that weight.", "The empty d shell of Ba is projected on for the shares, and not for the counts.", "The d shell of Ba is wide enough to take in part of the neighbours' states, so its weight at the Fermi level can be too high.", "These states are calculated without spin–orbit coupling, which would split Au 5d, Ba 5p and Pt 5d."], "values": {"filled_shells": {"Ba 5p": {"electrons_per_atom": 6.0, "centre_eV": -14.22, "lower_mark_eV": -14.6, "upper_mark_eV": -13.9}, "Pt 5d": {"electrons_per_atom": 9.5, "centre_eV": -3.02, "lower_mark_eV": -3.3, "upper_mark_eV": -2.8}, "Au 5d": {"electrons_per_atom": 9.8, "centre_eV": -4.5, "lower_mark_eV": -4.6, "upper_mark_eV": -4.4}, "O 2p": {"electrons_per_atom": 5.4, "centre_eV": -3.59, "lower_mark_eV": -3.9, "upper_mark_eV": -2.8}}, "states_at_the_fermi_level_per_eV_per_atom": 0.57, "mean_states_per_eV_per_atom_in_ranges_from_the_fermi_level": {"−1.5 to 0 eV": 0.4, "−0.3 to 0 eV": 0.6, "0 to 0.3 eV": 0.58, "0 to 1.5 eV": 0.94}, "shares_at_the_fermi_level_percent": {"Ba 5d": 66, "Au 5d": 1, "Pt 5d": 1, "O 2p": 1, "the rest": 30}, "states_at_the_fermi_level_per_eV_per_atom_of_its_element": {"Ba 5d": 0.63, "Pt 5d": 0.068, "Au 5d": 0.034, "O 2p": 0.06}}, "structure": {"cell": {"a": 7.606, "b": 8.327, "c": 13.447, "beta": 124.23}, "sites": [["Ba", "4e", 0.1426, 0.1753, 0.4431], ["Ba", "4e", 0.2691, 0.6975, 0.4401], ["Ba", "4e", 0.3817, 0.0329, 0.2651], ["Pt", "2a", 0, 0, 0], ["Au", "4e", 0.207, 0.0972, 0.7493], ["O", "2d", 0.5, 0, 0.5]], "relaxed_in": "r²SCAN", "starting_structure": "a calculated one from the Alexandria database"}, "ground_state": {"method": "r²SCAN", "program": "our DFT code", "energy_above_hull_meV_per_atom": 55, "magnetic_order": "none"}, "notes_on_the_results": {"notes": ["Within 1.5 eV of the Fermi level the density of states, per eV and atom and averaged over about 0.1 eV, is highest (1.38) at +1.15 eV. Unaveraged, it is under 0.002, as in a gap or a very light band, from about −2.58 to −1.23 eV."]}, "run_times": {"this_property": ["Our DFT code, r²SCAN single point with density of states, 2 runs (20 atoms, 100 k-points, 432-point k-mesh for the density of states): 2.4 min each on 16 vCPUs (Intel Xeon).", "Of these, the runs added for the analysis of the shells (methods run: r²SCAN) used 38 vCPU-minutes.", "Of these, the runs added for the analysis of the Fermi level (methods run: r²SCAN) used 38 vCPU-minutes.", "A calculation may also rest on runs that weren't added for it."]}}